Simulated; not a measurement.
{"formula": "MnZrSnO6", "space_group": "P4_2nm", "property": "electric field gradients and quadrupole couplings", "method": {"name": "r²SCAN+U (U = 1.7 eV on Mn)", "program": "dft", "known_error": "In our tests on 74 crystals, none a known magnet or with a U, 83 quadrupole couplings lay typically 10% from the measured ones, but small ones can be far off, and in four salts with nearly degenerate d orbitals Fe's Mössbauer splittings were mostly 1.6 to 3 times too large."}, "notes": ["The gradients are for atoms at rest. Vzz is the tensor's principal value of largest size. A coupling is the size of eQVzz/h, for the isotope's tabulated quadrupole moment Q (Stone, IAEA, INDC(NDS)-0833, 2021). A site's number counts its element's sites in the structure's order.", "Spin–orbit coupling is left out, which can move the gradients at and beside Sn. In our tests it moved some heavy elements' by next to nothing, and Bi's in Bi₂Se₃ by over half.", "The gradients are those of the magnetic state, whose order, uneven filling of the orbitals or slight distortion can give a site a gradient or an asymmetry that the structure's symmetry forbids. Where it makes a site's atoms differ, the largest is given. An NQR line leaves out the hyperfine field of that order, which would split it.", "The remaining notes are on the crystal's structure and ground state.", "In our tests on oxides, the gap in r²SCAN with a U missed measured ones by 0.5 eV on average, and was about as often too wide as too narrow.", "r²SCAN+U can choose the wrong magnetic order, or give one to a crystal that really has none."], "caution": "Some of these results are doubtful; see the notes after them.", "structure": {"cell": {"a": 4.69, "c": 9.326}, "sites": [["Mn", "2a", 0, 0, 0], ["Zr", "2a", 0, 0, 0.3327], ["Sn", "2a", 0, 0, 0.6655], ["O", "4c", 0.1855, 0.1855, 0.8429], ["O", "4c", 0.1898, 0.1898, 0.155], ["O", "4c", 0.2102, 0.2102, 0.5006]], "relaxed_in": "r²SCAN+U (U = 1.7 eV on Mn)", "starting_structure": "a calculated one from the Alexandria database"}, "values": {"sites": {"Mn": {"Vzz_1e21_V_per_m2": -0.6, "asymmetry": 0.97, "isotope": "55Mn", "quadrupole_coupling_size_MHz": 4.75, "highest_NQR_line_MHz": 1.26}, "Zr": {"Vzz_1e21_V_per_m2": 6.82, "asymmetry": 0.46, "isotope": "91Zr", "quadrupole_coupling_size_MHz": 29.0, "highest_NQR_line_MHz": 8.39}, "Sn": {"Vzz_1e21_V_per_m2": -4.51, "asymmetry": 0.88}, "O1": {"Vzz_1e21_V_per_m2": -7.44, "asymmetry": 0.99, "isotope": "17O", "quadrupole_coupling_size_MHz": 4.6, "highest_NQR_line_MHz": 1.22}, "O2": {"Vzz_1e21_V_per_m2": 8.85, "asymmetry": 0.62, "isotope": "17O", "quadrupole_coupling_size_MHz": 5.48, "highest_NQR_line_MHz": 1.54}, "O3": {"Vzz_1e21_V_per_m2": 9.6, "asymmetry": 0.76, "isotope": "17O", "quadrupole_coupling_size_MHz": 5.94, "highest_NQR_line_MHz": 1.64}}}, "ground_state": {"method": "r²SCAN+U", "program": "dft", "energy_above_hull_meV_per_atom": 84, "magnetic_order": "antiferromagnetic"}, "notes_on_the_results": {"notes": ["By Löwdin's projections, Mn's d orbitals hold 4.91 electrons, and dxy + dx²−y² − (dxz + dyz)/2 − dz² is +0.04, with z along the axis of Vzz. These counts move charge from anions to cations, so they compare only between sites with like neighbours, and to about 0.03 electron. A positive imbalance makes Vzz more positive, but uneven p orbitals, which aren't counted, often outweigh it.", "Where the asymmetry is near 1, Vzz's sign and axis say little."]}, "run_times": {"this_property": ["r²SCAN+U single point with electric field gradients (36 atoms, 100 k-points, spin-polarised): 29 s on 16 vCPUs (AMD EPYC).", "r²SCAN+U single point (36 atoms, 100 k-points, spin-polarised): 47 s on 16 vCPUs (AMD EPYC).", "Together these used 20 vCPU-minutes."]}}